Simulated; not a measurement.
{"formula": "RbPb2BiCl8", "space_group": "P2/m", "property": "band gap", "method": {"name": "HSE06, without phonons or spin–orbit coupling, but for the values that name the coupling", "program": "dft", "known_error": "In our tests on ten halides of Tl or Pb, HSE06 without spin–orbit coupling missed the measured gap by 0.3 eV on average, either way."}, "notes": ["The change that spin–orbit coupling makes to the gap is from HSE06 made self-consistent with it.", "If this is a halide perovskite, its gap with the coupling is far too narrow: in our tests by 0.5 eV with germanium, and in static cubic cells by 1.1 to 2.1 with tin and 1.5 with lead.", "Coordinates of k are in the reciprocal axes of the conventional cell."], "values": {"band_gap_eV": 3.63, "gap_type": "indirect", "valence_top_at": "zone-boundary point k = (0, 0.5, 0)", "conduction_bottom_at": "zone-boundary point k = (0, 0, 0.5)", "least_direct_gap_eV": 4.03, "least_direct_gap_at": "zone-boundary point k = (0.5, 0, 0)", "band_gap_with_spin_orbit_eV": 2.69, "least_direct_gap_with_spin_orbit_eV": 3.05}, "structure": {"cell": {"a": 6.619, "b": 8.913, "c": 6.577, "beta": 90.41}, "sites": [["Rb", "1a", 0, 0, 0], ["Pb", "2l", 0.5, 0.2485, 0.5], ["Bi", "1b", 0, 0.5, 0], ["Cl", "2m", 0.2596, 0, 0.6021], ["Cl", "2n", 0.231, 0.5, 0.6549], ["Cl", "4o", 0.2548, 0.2844, 0.1387]], "relaxed_in": "r²SCAN+rVV10", "starting_structure": "a calculated one from the Alexandria database"}, "ground_state": {"method": "r²SCAN+rVV10", "program": "dft", "energy_above_hull_meV_per_atom": 77, "band_gap_eV": 3.19, "band_gap_with_spin_orbit_eV": 2.27, "magnetic_order": "none"}, "run_times": {"this_property": ["HSE06 single point with band energies, 2 runs (12 atoms): 10 s (12 k-points, bands at 3 k-points) and 11 s (16 k-points, bands at 8 k-points) on 16 vCPUs.", "HSE06+SOC single point with band energies (12 atoms, 12 k-points, bands at 3 k-points): 1.9 min on 16 vCPUs (Intel Xeon).", "Together these used 36 vCPU-minutes."]}}